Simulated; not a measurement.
{"formula": "Ba3MgGa", "space_group": "Cmcm", "property": "Bader charges", "method": {"name": "r²SCAN+rVV10, with Bader's analysis of the density", "program": "our DFT code", "known_error": "In our tests on over 100 crystals, our DFT code's and VASP's mean charges of an element differed by 0.01 e in the median, and by about 0.3 e at most, in perchlorates, where our DFT code's match a calculation with all the electrons."}, "notes": ["Sites are numbered by element in the order of the structure's list, and are given only where an element's atoms differ by 0.05 e or more.", "A Bader charge is not an oxidation state: in a salt it's usually smaller, and in an alloy it also counts how the atoms share the space.", "Our own script averages the atoms' charges, and gives any maximum of the density on a bond between two like atoms of a non-metal or metalloid to those atoms.", "Electrons between the atoms, as in an electride, count as an atom's unless the density has a maximum there."], "structure": {"cell": {"a": 5.946, "b": 23.476, "c": 5.95}, "sites": [["Ba", "4c", 0, 0.0773, 0.25], ["Ba", "4c", 0, 0.2495, 0.25], ["Ba", "4c", 0, 0.4213, 0.25], ["Mg", "4c", 0, 0.663, 0.25], ["Ga", "4c", 0, 0.8404, 0.25]], "relaxed_in": "r²SCAN+rVV10", "starting_structure": "a calculated one from the Alexandria database"}, "values": {"mean_charges_e": {"Ba": 0.82, "Mg": -0.81, "Ga": -1.66}, "charges_of_unlike_sites_e": {"Ba1": 0.74, "Ba2": 0.98, "Ba3": 0.75}, "mean_basin_volumes_Å3": {"Ba": 39.2, "Mg": 41.9, "Ga": 48.3}}, "ground_state": {"method": "r²SCAN+rVV10", "program": "our DFT code", "energy_above_hull_meV_per_atom": 62, "magnetic_order": "none"}, "run_times": {"this_property": ["Our DFT code, r²SCAN+rVV10 single point with Bader charges (10 atoms, 280 k-points): 18 s on 16 vCPUs (AMD EPYC)."]}}